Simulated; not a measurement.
{"formula": "K2NaLiSe2", "space_group": "Ibam", "property": "band gap", "method": {"name": "HSE06, without phonons or spin–orbit coupling, but for the values that name the coupling", "program": "dft", "known_error": "In our tests on 150 semiconductors to which it gave 1 to 4 eV, HSE06 missed the measured gap by 0.3 eV on average, and was up to about 1 eV too narrow in ionic ones."}, "notes": ["The change that spin–orbit coupling makes to the gap is from HSE06 made self-consistent with it.", "In our tests on 16 gaps under 4 eV, HSE06 with the coupling was 0.2 eV narrower than measured on average, and it can be 1 eV narrower in an ionic crystal.", "Coordinates of k are in the reciprocal axes of the conventional cell."], "values": {"band_gap_eV": 3.31, "gap_type": "indirect, but nearly direct", "valence_top_at": "zone-boundary point k = (0, 1, 0)", "conduction_bottom_at": "Γ", "least_direct_gap_eV": 3.32, "least_direct_gap_at": "Γ", "band_gap_with_spin_orbit_eV": 3.19, "gap_type_with_spin_orbit": "direct", "valence_top_with_spin_orbit_at": "Γ", "least_direct_gap_with_spin_orbit_eV": 3.19}, "structure": {"cell": {"a": 6.558, "b": 14.719, "c": 6.501}, "sites": [["K", "8j", 0.2491, 0.3274, 0], ["Na", "4a", 0, 0, 0.25], ["Li", "4b", 0.5, 0, 0.25], ["Se", "8j", 0.2296, 0.6032, 0]], "relaxed_in": "r²SCAN+rVV10", "starting_structure": "a calculated one from the Alexandria database"}, "ground_state": {"method": "r²SCAN+rVV10", "program": "dft", "energy_above_hull_meV_per_atom": 17, "band_gap_eV": 2.92, "magnetic_order": "none"}, "run_times": {"this_property": ["HSE06 single point with band energies, 2 runs (12 atoms, bands at 3 k-points): 14 s (16 k-points) and 20 s (32 k-points) on 16 vCPUs (Intel Xeon).", "r²SCAN+SOC single point with band energies (12 atoms, 3×3×3 k-mesh, with a search for the band edges over many further k-points): 9 s on 16 vCPUs (Intel Xeon).", "HSE06+SOC single point (12 atoms, 16 k-points): 54 s on 16 vCPUs (Intel Xeon).", "r²SCAN single point, 2 runs (12 atoms): 9 s (32 k-points) and 13 s (128 k-points) on 4 vCPUs (AMD EPYC).", "r²SCAN single point with band energies (12 atoms, 32 k-points, bands at 60 k-points): 12 s on 16 vCPUs (Intel Xeon).", "r²SCAN single point with band energies (12 atoms, 32 k-points, bands at 8 k-points): 10 s on 4 vCPUs (AMD EPYC).", "Together these used 31 vCPU-minutes."]}}